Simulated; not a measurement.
{"formula": "CsRbSnSe2S", "space_group": "C2/m", "property": "Bader charges", "method": {"name": "r²SCAN+rVV10, with Bader's analysis of the density", "program": "our DFT code", "known_error": "In our tests on over 100 crystals, our DFT code's and VASP's mean charges of an element differed by 0.01 e in the median, and by about 0.3 e at most, in perchlorates, where our DFT code's match a calculation with all the electrons."}, "notes": ["A Bader charge is not an oxidation state: in a salt it's usually smaller, and in an alloy it also counts how the atoms share the space.", "Our own script averages the atoms' charges, and gives any maximum of the density on a bond between two like atoms of a non-metal or metalloid to those atoms.", "The values leave out spin–orbit coupling.", "The remaining notes are on the crystal's structure and ground state.", "The gap in r²SCAN+rVV10 is typically 20 to 30% too narrow, by our tests."], "values": {"mean_charges_e": {"Cs": 0.81, "Rb": 0.82, "Sn": 1.38, "Se": -1.0, "S": -1.02}, "mean_basin_volumes_Å3": {"Cs": 40.8, "Rb": 29.4, "Sn": 20.4, "Se": 45.3, "S": 36.5}}, "structure": {"cell": {"a": 14.532, "b": 7.228, "c": 10.459, "beta": 127.46}, "sites": [["Cs", "4i", 0.2021, 0, 0.8255], ["Rb", "4i", 0.4176, 0, 0.645], ["Sn", "4i", 0.1237, 0, 0.1922], ["Se", "4i", 0.1157, 0, 0.4208], ["Se", "4i", 0.3144, 0, 0.2473], ["S", "4g", 0, 0.2517, 0]], "relaxed_in": "r²SCAN+rVV10", "starting_structure": "a calculated one from the Open Quantum Materials Database"}, "ground_state": {"method": "r²SCAN+rVV10", "program": "our DFT code", "energy_above_hull_meV_per_atom": 0, "magnetic_order": "none"}, "run_times": {"this_property": ["Our DFT code, r²SCAN+rVV10 single point with Bader charges (12 atoms, 96 k-points): 24 s on 16 vCPUs (Intel Xeon)."]}}